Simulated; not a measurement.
{"formula": "Rb2CaMnBr6", "space_group": "R-3", "property": "relaxed structure and formation energy", "method": {"name": "r²SCAN+U+rVV10 (U = 1.7 eV on Mn)", "program": "dft", "known_error": "On oxides and halides with a U in our tests, it missed measured formation enthalpies by 0.03 eV per atom and volumes by 2% on average. Its competing phases and elements may have used any of our builds. Put on one zero, their energies agreed within 0.13 meV per atom in nine of ten, but about one magnetic run in fifty ended in another state."}, "notes": ["A learned potential took the relaxation's first steps, and DFT finished it. No distortion of lower symmetry was looked for, except any that an order of spins or orbitals brings, so the crystal may be unstable against one.", "The hull is built from a list of measured and predicted phases of these elements, in the same method. Most of those were relaxed by a learned potential and then loosely by DFT, which in a few left the potential's cell as it was.", "The energies of the metals with a U, and of O₂, F₂ and Cl₂, each have a shift that is fitted to measured formation enthalpies.", "The formation energy is relative to bcc Rb, fcc Ca, Mn's fitted energy and solid Br₂.", "Our list of phases has no other structure of this formula, so none was compared.", "Its gap is called direct or indirect in the zone of the magnetic cell, which is twice as large as the crystal's primitive cell and folds its bands.", "In our tests on five chlorides and bromides, the gap in r²SCAN with a U was up to 1.5 eV too narrow.", "r²SCAN+U+rVV10 can choose the wrong magnetic order, or give one to a crystal that really has none."], "structure": {"cell": {"a": 7.773, "c": 18.52}, "sites": [["Rb", "6c", 0, 0, 0.252], ["Ca", "3a", 0, 0, 0], ["Mn", "3b", 0, 0, 0.5], ["Br", "18f", 0.0118, 0.4481, 0.2482]], "relaxed_in": "r²SCAN+U+rVV10 (U = 1.7 eV on Mn)", "before_relaxation": {"source": "a calculated one from the Alexandria database", "space_group": "R-3", "cell": {"a": 7.872, "c": 18.95}, "sites": [["Rb", "6c", 0, 0, 0.2517], ["Ca", "3a", 0, 0, 0], ["Mn", "3b", 0, 0, 0.5], ["Br", "18f", 0.0132, 0.4531, 0.2477]]}}, "values": {"formation_energy_eV_per_atom": -1.881, "energy_above_hull_meV_per_atom": 21, "band_gap_eV": 4.5, "gap_is_direct": true, "least_direct_gap_eV": 4.5, "density_g_per_cm3": 3.83, "volume_Å3_per_atom": 32.3, "magnetic_order": "antiferromagnetic", "kind_of_order_is_decided_in_this_method": true, "net_moment_μB_per_formula_unit": 0.0, "dimensions_of_bonding": 3, "is_polar": false, "nearest_neighbours_Å": {"Mn–Br": 2.68, "Ca–Br": 2.84, "Rb–Br": 3.44}, "neighbours": {"Rb": "9 Br (3 at 3.44, 3 at 3.79 and 3 at 3.89 Å) [3 more Br at 4.34 Å]", "Ca": "6 Br at 2.84 Å [CaBr₆ octahedron]", "Mn": "6 Br at 2.68 Å [MnBr₆ octahedron]", "Br": "1 Mn at 2.68 Å, 1 Ca at 2.84 Å and 3 Rb (1 at 3.44, 1 at 3.79 and 1 at 3.89 Å)"}, "lowest_mixture_of_other_formulas": [{"formula": "RbCaBr3", "space_group": "Cmcm", "share_of_atoms": 0.5, "formation_energy_eV_per_atom": -2.219, "structure_is_by_analogy": true}, {"formula": "RbMnBr3", "space_group": "Pnma", "share_of_atoms": 0.5, "formation_energy_eV_per_atom": -1.585, "structure_is_by_analogy": true}], "energy_above_that_mixture_meV_per_atom": 21}, "notes_on_the_results": {"notes": ["Through its 6 Br, Ca shares corners with 6 Mn. Through its 6 Br, Mn shares corners with 6 Ca. That count leaves out Rb.", "The spins lie 7.6 Å or more apart and hardly couple, so they would be paramagnetic at all but the lowest temperatures.", "Occupations of the d shells' natural orbitals, out of 1 for each spin, with U = 1.7 eV on Mn: Mn, majority 1.00 × 5 and minority 0.09 × 2, 0.03, 0.02 × 2."]}, "run_times": {"relaxation_and_ground_state": ["The learned potential PET-OMat, first guess at the structure, which DFT may not use (10 atoms): 7 s on 4 vCPUs (Intel Xeon).", "r²SCAN+U+rVV10 single point, 4 runs (10 atoms, spin-polarised): from 9 s (3×3×3 k-mesh, light settings) to 12 s (4×4×4 k-mesh, light settings) on 4 vCPUs (Intel Xeon), summing to 43 s.", "r²SCAN+U+rVV10 single point, 6 runs (spin-polarised): from 6 s (20 atoms, 25 k-points, light settings) to 22 s (20 atoms, 32 k-points, light settings) on 16 vCPUs (Intel Xeon), summing to 74 s.", "r²SCAN+U+rVV10 relaxation (10 atoms, 3×3×3 k-mesh, spin-polarised, 5 steps): 6 s on 16 vCPUs (Intel Xeon).", "r²SCAN+U+rVV10 single point with band energies, 2 runs (20 atoms, 64 k-points, spin-polarised): 33 s (bands at 26 k-points) and 39 s (bands at 35 k-points) on 16 vCPUs (Intel Xeon).", "Together these used 44 vCPU-minutes."]}}